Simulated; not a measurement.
{"formula": "Hf2MoPd", "space_group": "Fm-3m", "property": "relaxed structure and formation energy", "method": {"name": "r²SCAN", "program": "dft", "known_error": "On alloys and other crystals with few anions or none in our tests, it missed measured formation enthalpies by 0.05 eV per atom and volumes by 1.5% on average. Its competing phases and elements may have used any of our builds. Put on one zero, their energies agreed within 0.13 meV per atom in nine of ten, but about one magnetic run in fifty ended in another state."}, "notes": ["A learned potential took the relaxation's first steps, and DFT finished it. No distortion of lower symmetry was looked for, except any that an order of spins or orbitals brings, so the crystal may be unstable against one.", "The values with spin–orbit coupling rest on a further run, with no atom moved. All the others leave it out.", "The hull is built from a list of measured and predicted phases of these elements, in the same method. Most of those were relaxed by a learned potential and then loosely by DFT, which in a few left the potential's cell as it was.", "In our tests the cohesive energies of 22 transition metals missed by 0.4 eV per atom on average, and a compound carries its elements' errors in proportion.", "The states at the Fermi level are averaged over about 0.1 eV.", "The formation energy is relative to hcp Hf, bcc Mo and fcc Pd (ferromagnetic in r²SCAN, unlike the real metal; the moments lower that metal by about 10 meV per Pd atom)."], "caution": "Some of these results are doubtful; see the notes after them.", "structure": {"cell": {"a": 6.584}, "sites": [["Hf", "8c", 0.25, 0.25, 0.25], ["Mo", "4a", 0, 0, 0], ["Pd", "4b", 0.5, 0.5, 0.5]], "relaxed_in": "r²SCAN", "before_relaxation": {"source": "a calculated one from the Alexandria database", "space_group": "Fm-3m", "cell": {"a": 6.613}, "sites": [["Hf", "8c", 0.25, 0.25, 0.25], ["Mo", "4a", 0, 0, 0], ["Pd", "4b", 0.5, 0.5, 0.5]]}}, "values": {"formation_energy_eV_per_atom": -0.407, "energy_above_hull_meV_per_atom": 46, "cohesive_energy_eV_per_atom": 6.02, "band_gap_eV": 0.0, "states_at_fermi_level_per_eV_per_atom": 0.39, "unenhanced_sommerfeld_coefficient_mJ_per_K2_per_mol_of_atoms": 0.92, "density_g_per_cm3": 13.02, "volume_Å3_per_atom": 17.84, "magnetic_order": "none", "formation_energy_with_spin_orbit_eV_per_atom": -0.412, "band_gap_with_spin_orbit_eV": 0.0, "states_at_fermi_level_with_spin_orbit_per_eV_per_atom": 0.39, "dimensions_of_bonding": 3, "is_polar": false, "nearest_neighbours_Å": {"Hf–Mo": 2.85, "Hf–Pd": 2.85}, "neighbours": {"Hf": "4 Mo at 2.85 Å, 4 Pd at 2.85 Å and 6 Hf at 3.29 Å", "Mo": "8 Hf at 2.85 Å and 6 Pd at 3.29 Å", "Pd": "8 Hf at 2.85 Å and 6 Mo at 3.29 Å"}, "lowest_mixture_of_other_formulas": [{"formula": "HfMo2", "space_group": "Fd-3m", "share_of_atoms": 0.375, "formation_energy_eV_per_atom": -0.166, "structure_is_from": "the Materials Project"}, {"formula": "Hf2Pd", "space_group": "I4/mmm", "share_of_atoms": 0.375, "formation_energy_eV_per_atom": -0.514, "structure_is_from": "the Materials Project"}, {"formula": "HfPd", "space_group": "Cmcm", "share_of_atoms": 0.25, "formation_energy_eV_per_atom": -0.684, "structure_is_from": "the Materials Project"}], "energy_above_that_mixture_meV_per_atom": 19}, "notes_on_the_results": {"notes": ["The crystal lies 46 meV per atom above another structure of this formula, one from OQMD in space group P4/mmm. That structure has a formation energy of −0.454 eV per atom and 18.1 Å³ per atom, and is listed with 4 atoms in its primitive cell. On its own mesh of k-points, that structure's gap is zero in r²SCAN.", "The relaxed crystal is itself among the listed phases, one built by analogy with a form of Hf₂MoPt.", "No lower state came from starting with parallel or opposed spins."]}, "run_times": {"relaxation_and_ground_state": ["The learned potential PET-MAD, first guess at the structure, which DFT may not use (4 atoms): 7 s on 4 vCPUs (AMD EPYC).", "r²SCAN single point, 8 runs: from 4 s (4 atoms, 432 k-points, spin-polarised, light settings) to 14 s (8 atoms, 256 k-points, spin-polarised, light settings) on 4 vCPUs (Intel Xeon), summing to 69 s.", "r²SCAN relaxation, 2 runs (4 atoms, 4 steps): 14 s (8×8×8 k-mesh) and 20 s (14×14×14 k-mesh) on 4 vCPUs (Intel Xeon).", "r²SCAN single point with band energies (4 atoms, 9×9×9 k-mesh, bands at 108 k-points): 11 s on 4 vCPUs (Intel Xeon).", "r²SCAN single point with density of states (4 atoms, 2,000 k-points): 12 s on 4 vCPUs (Intel Xeon).", "r²SCAN+SOC single point with density of states (4 atoms, 2,000 k-points): 11 s on 16 vCPUs (Intel Xeon).", "Together these used 12 vCPU-minutes."]}}